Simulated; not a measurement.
{"formula": "ZnTaO3", "space_group": "P-1", "property": "orbital make-up of the electronic states", "method": {"name": "r²SCAN, with Löwdin's projections of the states", "program": "our DFT code", "known_error": "In our tests on 61 crystals, our DFT code and VASP agreed within 0.05 eV on a centre and 1 point on a share nine times in ten, but another choice of orbitals often changes a share by 10 to 60% of itself, and typically moves a centre by 0.1 eV, or by 0.3 for an early metal's d and 0.7 for a metal's p."}, "notes": ["Our DFT code projects the states on free atoms' orbitals, made orthogonal by Löwdin's method, and our own script averages over energy, so counts and shares are approximate.", "A shell's centre is the mean energy of the middle 80% of its filled states, over all its element's atoms, and its marks are the means around their 10% and 90% points. Its count includes its share of the bonds, so a formally empty shell has one too.", "What a shell has below the lowest energy that is counted, as in the 2s bands of N, O and F, is left out, so its count can be short.", "In our tests against measurement (in arXiv:1505.05245 and arXiv:2007.11150), r²SCAN put the d states of Zn and Cd 1.6 to 3.2 eV too high.", "Energies are from the valence-band top, and states are counted down to −12 eV, or −17 for Zn 3d. A shell may have gaps between its marks, so its centre is a mean and needn't be a level. Weight in a distant band can pull a mark far out, and the centre too.", "The shares of the highest filled and the lowest empty state are means over any states that are degenerate with them. Those within 0.3 eV can differ, since a flatter band nearby can outweigh that state.", "These states are calculated without spin–orbit coupling, which would split Ta 5d.", "The remaining notes are on the crystal's structure and ground state.", "The gap of an oxide of Zn, Cd, In or tetravalent Sn in r²SCAN is often half the real one."], "caution": "Some of these results are doubtful; see the notes after them.", "structure": {"cell": {"a": 3.841, "b": 3.895, "c": 9.362, "alpha": 89.49, "beta": 78.11, "gamma": 87.16}, "sites": [["Zn", "2i", 0.223, 0.2854, 0.0046], ["Ta", "2i", 0.3246, 0.9655, 0.3519], ["O", "2i", 0.2027, 0.0055, 0.5926], ["O", "2i", 0.3285, 0.4876, 0.3537], ["O", "2i", 0.4244, 0.9919, 0.1449]], "relaxed_in": "r²SCAN", "starting_structure": "a calculated one from the Alexandria database"}, "values": {"filled_shells": {"Zn 3d": {"electrons_per_atom": 9.9, "centre_eV": -6.05, "lower_mark_eV": -6.7, "upper_mark_eV": -4.7}, "Ta 5d": {"electrons_per_atom": 2.3, "centre_eV": -4.84, "lower_mark_eV": -6.6, "upper_mark_eV": -2.7}, "O 2p": {"electrons_per_atom": 5.0, "centre_eV": -3.63, "lower_mark_eV": -6.4, "upper_mark_eV": -1.6}}, "shares_within_0.3_eV_of_the_valence_band_top_percent": {"O 2p": 38, "Zn 3d": 2, "Ta 5d": 1, "the rest": 59}, "shares_within_0.3_eV_of_the_conduction_band_bottom_percent": {"Ta 5d": 41, "O 2p": 6, "Zn 3d": 1, "the rest": 51}, "shares_of_the_highest_filled_state_percent": {"O 2p": 49, "Zn 3d": 2, "the rest": 49}, "shares_of_the_lowest_empty_state_percent": {"Ta 5d": 95, "O 2p": 4, "the rest": 1}}, "ground_state": {"method": "r²SCAN", "program": "our DFT code", "energy_above_hull_meV_per_atom": 122, "magnetic_order": "none"}, "notes_on_the_results": {"notes": ["The rest of the states lies in shells that aren't named, such as most elements' outer s, or in no orbital, as between the atoms. At the valence-band top and conduction-band bottom it is so large that the named shells are a poor description. Most metals' empty p shells aren't projected on, so their neighbours' counts and shares take in part of that weight."]}, "run_times": {"this_property": ["Our DFT code, r²SCAN single point with density of states (10 atoms, 147 k-points, 1,260-point k-mesh for the density of states): 21 s on 16 vCPUs (AMD EPYC)."]}}